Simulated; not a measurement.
{"formula": "Sr3GaAlSn2", "space_group": "Imm2", "property": "surface energy and work function", "of": {"face": "(0 1 1)", "terminations": ["Sr, with Sr at 0.89 Å, Sn at 1.74 Å and Ga at 2.12 Å beneath it as cut", "Sr, with Sn at 0.86 Å and Al at 1.24 Å beneath it as cut"]}, "method": {"name": "r²SCAN on a slab", "program": "dft", "known_error": "In our r²SCAN tests, work functions were 0.2 eV too low on average and up to 0.7 (37 faces of 16 crystals), and five elements' mean surface energies within 21% of measurement; compounds' are untested."}, "notes": ["The surface stress is rough: in our test on one face of a metal, it went from 0.8 to 1.9 N/m with the mesh and the thickness.", "The cut breaks 13.1 Sr–Sn (3.43 to 3.75 Å), 8.8 Sr–Sr (4.19 to 4.30 Å), 6.6 Sr–Al (3.44 to 3.57 Å) and 6.6 Sr–Ga (3.41 to 3.55 Å) bonds per nm², for the two new faces together.", "The slab's two sides differ, so its energy and stress are their means, and any pair of numbers is in the order of the terminations.", "The slab is bare and stoichiometric. A learned potential (PET-OMat) chose its cut and starting positions, from which r²SCAN relaxed it, with its middle held. A reconstruction may have been missed, and no other thickness was tried.", "The values leave out spin–orbit coupling."], "values": {"mean_surface_energy_J_per_m2": 0.83, "work_function_eV": [2.88, 2.63], "mean_tensile_surface_stress_averaged_over_directions_N_per_m": 0.3, "outer_atoms_move_out_from_slab_middle_A": [{"Sr": -0.33}, {"Sr": -0.25}]}, "structure": {"cell": {"a": 4.476, "b": 4.962, "c": 19.791}, "sites": [["Sr", "2a", 0, 0, 0], ["Sr", "2a", 0, 0, 0.3631], ["Sr", "2b", 0, 0.5, 0.6787], ["Ga", "2b", 0, 0.5, 0.1184], ["Al", "2b", 0, 0.5, 0.2425], ["Sn", "2a", 0, 0, 0.5401], ["Sn", "2a", 0, 0, 0.8207]], "relaxed_in": "r²SCAN", "starting_structure": "a calculated one from the Open Quantum Materials Database", "slab": {"atoms": 21, "thickness_A": 14.4, "surface_cell": {"a": 4.48, "b": 10.44, "gamma": 77.6}}}, "ground_state": {"method": "r²SCAN", "program": "dft", "energy_above_hull_meV_per_atom": 0, "magnetic_order": "none"}, "notes_on_the_results": {"notes": ["Another cut of this face gives 0.84 J/m², as the mean of its two sides."]}, "run_times": {"this_property": ["The learned potential PET-OMat, first guess at the structure, which DFT may not use (7 atoms): 17 s on 4 vCPUs (AMD EPYC).", "The learned potential PET-OMat, screening and relaxations of candidate slabs, 3 runs (at most 112 atoms): from 34 s (1 face) to 2.1 min (13 faces) on 16 vCPUs, summing to 3.9 min.", "r²SCAN relaxation in a fixed cell, 5 runs (cell with vacuum): from 15 s (14 atoms, 72 k-points, 4 steps) to 3.3 min (28 atoms, 32 k-points, 6 steps) on 16 vCPUs, summing to 7.4 min.", "r²SCAN single point, 8 runs: from 16 s (14 atoms, 143 k-points, cell with vacuum) to 1.9 min (21 atoms, 78 k-points, cell with vacuum) on 16 vCPUs, summing to 9.5 min.", "Together these used 5.6 vCPU-hours.", "These runs were for 5 cuts of its faces together."]}}